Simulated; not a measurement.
{"formula": "C11H11NO6", "space_group": "P-1", "property": "relaxed structure and formation energy", "method": {"name": "r²SCAN+rVV10", "program": "dft", "known_error": "On molecular and organic crystals with hydrogen in our tests, none with a Hubbard U, it put 14 formation energies 0.1 eV per atom below their measured enthalpies, and made volumes 5% too small, on average. Its competing phases and elements may have used any of our builds. Put on one zero, their energies agreed within 0.13 meV per atom in nine of ten, but about one magnetic run in fifty ended in another state."}, "notes": ["DFT took every step of the relaxation. No distortion of lower symmetry was looked for, except any that an order of spins or orbitals brings, so the crystal may be unstable against one.", "The hull is built from a list of measured and predicted phases of these elements, in the same method. Most of those were relaxed by a learned potential and then loosely by DFT, which in a few left the potential's cell as it was.", "The formation energy leaves out zero-point energy, which matters with so much hydrogen.", "The cohesive energy is relative to free atoms, and not to free molecules.", "An organic compound can lie far above the hull and still keep, since its bonds change only over high barriers.", "The groups are judged by their atoms' distances, and leave out bonds to metals.", "A label such as C1 counts that element's sites, in the structure's order.", "The formation energy is relative to graphite, H₂ molecules, O₂ molecules and N₂ molecules.", "Our list of phases has no other structure of this formula, so none was compared.", "In a crystal of molecules, the gap in r²SCAN+rVV10 was typically 35 to 45% narrower than by G₀W₀ in our tests."], "caution": "Some of these results are doubtful; see the notes after them.", "structure": {"cell": {"a": 7.167, "b": 8.234, "c": 9.398, "alpha": 103.21, "beta": 90.81, "gamma": 100.33}, "sites": [["C", "2i", -0.0059, 0.4868, 0.1967], ["C", "2i", 0.1983, 0.9577, 0.8736], ["C", "2i", 0.1927, 0.8527, 0.3162], ["C", "2i", 0.2183, 0.0135, 0.4068], ["C", "2i", 0.194, 0.5387, 0.2735], ["C", "2i", 0.2227, 0.7153, 0.3716], ["C", "2i", 0.2685, 0.0374, 0.5545], ["C", "2i", 0.2766, 0.7434, 0.5198], ["C", "2i", 0.2983, 0.9032, 0.6156], ["C", "2i", 0.3331, 0.5263, 0.1532], ["C", "2i", 0.3555, 0.9227, 0.7736], ["H", "2i", 0.1133, 0.5179, 0.7227], ["H", "2i", -0.0313, 0.5779, 0.1346], ["H", "2i", -0.0215, 0.3625, 0.1214], ["H", "2i", 0.1444, 0.0497, 0.0694], ["H", "2i", 0.1504, 0.8339, 0.2019], ["H", "2i", 0.1952, 0.1206, 0.3653], ["H", "2i", 0.216, 0.4488, 0.3384], ["H", "2i", 0.3048, 0.6377, 0.5624], ["H", "2i", 0.3961, 0.8052, 0.7881], ["H", "2i", 0.4783, 0.0237, 0.8122], ["H", "2i", 0.4865, 0.6029, 0.94], ["O", "2i", 0.0294, 0.9171, 0.8314], ["O", "2i", 0.2575, 0.0288, 0.0097], ["O", "2i", 0.2836, 0.2335, 0.7761], ["O", "2i", 0.3097, 0.3269, 0.5788], ["O", "2i", 0.3458, 0.6196, 0.0671], ["O", "2i", 0.4283, 0.4035, 0.1459], ["N", "2i", 0.2886, 0.2105, 0.6424]], "relaxed_in": "r²SCAN+rVV10", "before_relaxation": {"source": "a measured one from the Crystallography Open Database", "space_group": "P-1", "cell": {"a": 7.468, "b": 8.55, "c": 9.525, "alpha": 104.03, "beta": 91.42, "gamma": 94.33}, "sites": [["C", "2i", 0.0632, 0.4799, 0.2553], ["C", "2i", 0.2028, 0.9659, 0.8797], ["C", "2i", 0.2078, 0.8511, 0.3313], ["C", "2i", 0.2152, 0.0061, 0.4162], ["C", "2i", 0.2467, 0.5504, 0.3002], ["C", "2i", 0.2538, 0.7245, 0.3901], ["C", "2i", 0.265, 0.0369, 0.5608], ["C", "2i", 0.3031, 0.7601, 0.5363], ["C", "2i", 0.3085, 0.9154, 0.6263], ["C", "2i", 0.3613, 0.5298, 0.169], ["C", "2i", 0.3613, 0.9412, 0.7848], ["H", "2i", 0.0064, 0.5154, 0.6606], ["H", "2i", 0.0094, 0.5396, 0.1944], ["H", "2i", 0.0663, 0.3692, 0.2027], ["H", "2i", 0.1561, 0.0469, 0.0615], ["H", "2i", 0.1719, 0.8303, 0.2339], ["H", "2i", 0.1865, 0.0903, 0.3759], ["H", "2i", 0.2961, 0.4867, 0.3624], ["H", "2i", 0.3341, 0.6762, 0.5762], ["H", "2i", 0.4194, 0.848, 0.7988], ["H", "2i", 0.4475, 0.035, 0.8139], ["H", "2i", 0.4908, 0.5952, 0.9267], ["O", "2i", 0.0479, 0.9282, 0.8338], ["O", "2i", 0.2473, 0.03, 0.0159], ["O", "2i", 0.2541, 0.2355, 0.7748], ["O", "2i", 0.2836, 0.3122, 0.5784], ["O", "2i", 0.3557, 0.6209, 0.0865], ["O", "2i", 0.4588, 0.413, 0.1499], ["N", "2i", 0.2679, 0.2065, 0.6446]]}}, "values": {"formation_energy_eV_per_atom": -0.377, "energy_above_hull_meV_per_atom": 287, "cohesive_energy_eV_per_atom": 4.94, "band_gap_eV": 2.99, "gap_is_direct": true, "least_direct_gap_eV": 2.99, "density_g_per_cm3": 1.59, "volume_Å3_per_atom": 9.14, "magnetic_order": "none", "covalent_groups_of_non_metals_per_formula_unit": {"C11H11NO6": 1}, "dimensions_of_bonding": 0, "is_polar": false, "nearest_neighbours_Å": {"H–O": 1.01, "C–H": 1.08, "C–O": 1.23, "O–N": 1.23, "C–C": 1.38}, "neighbours": {"C1": "3 H at 1.09 Å and 1 C at 1.54 Å", "C2 and C10": "2 O at 1.23 to 1.31 Å (124° apart) and 1 C at 1.50 to 1.52 Å", "C3, C4 and C8": "1 H at 1.08 to 1.09 Å and 2 C at 1.38 to 1.40 Å (C–C–C 120 to 122°)", "C5": "1 H at 1.09 Å and 3 C (1 at 1.51, 1 at 1.52 and 1 at 1.54 Å)", "C6 and C9": "3 C at 1.40 to 1.51 Å", "C7": "2 C at 1.39 and 1.40 Å and 1 N at 1.46 Å", "C11": "2 H at 1.09 Å (106° apart) and 2 C at 1.50 Å (C–C–C 113°)", "H1, H2, H3, H5, H6, H7, H8, H9 and H10": "1 C at 1.08 to 1.09 Å", "H4 and H11": "1 O at 1.01 to 1.02 Å, facing 1 O at 1.57 to 1.59 Å (O–H···O 176 to 178°)", "O1 and O5": "1 C at 1.23 Å", "O2 and O6": "1 H at 1.01 to 1.02 Å and 1 C at 1.31 Å", "O3 and O4": "1 N at 1.23 Å", "N": "2 O at 1.23 Å (123° apart) and 1 C at 1.46 Å"}, "lowest_mixture_of_other_formulas": [{"formula": "NH4HCO3", "space_group": "Pccn", "share_of_atoms": 0.345, "formation_energy_eV_per_atom": -0.965, "structure_is_from": "the Materials Project"}, {"formula": "C", "share_of_atoms": 0.345}, {"formula": "H2O", "space_group": "R-3", "share_of_atoms": 0.31, "formation_energy_eV_per_atom": -1.067, "structure_is_from": "the Materials Project"}], "energy_above_that_mixture_meV_per_atom": 287}, "measured": ["The calculation began from the structure of COD 2203985 (Huo et al., Acta Crystallographica, Section E, 2004, doi:10.1107/S1600536804017817)."], "notes_on_the_results": {"notes": ["The crystal's relaxation moved far from the starting structure.", "Its volume ends 10% smaller than in the measured structure from which it began. The calculation leaves out thermal and zero-point expansion.", "The strongest bonds, judged by their lengths, form separate C₁₁H₁₁O₆N groups, and the shortest contact between those is H–O at 1.57 Å. Between atoms other than H it is O–O at 2.59 Å.", "Started from a learned potential's guess instead, DFT ends with 52 of the 58 atoms over 0.15 Å from the places that are given, by up to 1.24 Å for H, in a cell that is strained by up to 7%. That is 14 meV higher for all 58 atoms together, though on another k-mesh.", "No moments survive from a start with parallel spins.", "The band gap is direct, at the zone-boundary point k = (0.5, 0, −0.5). Here k is in the reciprocal axes of the conventional cell."]}, "run_times": {"relaxation_and_ground_state": ["The learned potential PET-MAD, first guess at the structure, which DFT may not use (58 atoms): 53 s on 4 vCPUs (AMD EPYC).", "r²SCAN+rVV10 single point, 2 runs (58 atoms, 18 k-points, spin-polarised): 9 to 31 s each on 16 vCPUs.", "r²SCAN+rVV10 relaxation, 5 runs (58 atoms): from 14 s (90 k-points, 2 steps) to 82 s (18 k-points, 20 steps) on 16 vCPUs, summing to 3.0 min.", "r²SCAN+rVV10 single point with band energies, 3 runs (58 atoms, 24 k-points): from 10 s (bands at 52 k-points) to 17 s (bands at 106 k-points) on 16 vCPUs, summing to 38 s.", "Together these used 73 vCPU-minutes."]}}